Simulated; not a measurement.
{"step": "NH3* → NH2* + H*", "covered_by": "F*, 14 in the cell, or 13.6 a nm²", "face": "Ir(111)", "about": "Part of a network of reactions for the thermal atomic layer deposition of Ir on itself. The slab was cut from the crystal at rev-vdW-DF2's lattice (a = 3.859 Å), and is 11.1 Å thick, with its lowest 67% of atoms held. In rev-vdW-DF2's tests of this slab with Cl, CO and an adatom, a finer k-mesh than the energies' moved an energy of adsorption by up to 0.02 eV (1.0%), a wider cell (where the site was the same) by 0.05 eV (2.3%), and more held layers by 0.06 eV (2.9%), where the percentages are of those energies' mean size.", "method": "Plane-wave PAW DFT in our DFT code. rev-vdW-DF2 made the structures and vibrations, from starts that learned potentials proposed, and r²SCAN+rVV10, optB88-vdW and RPBE are single points on those structures. optB88-vdW is close kin to rev-vdW-DF2, so their agreement shows little. RPBE has no dispersion, so it binds large fragments too weakly, to the slab and to each other. A star marks what is adsorbed. Energies are electronic, with no zero-point energy unless they say so. PET-MAD ran with D3 dispersion. The slab is Ir96, with its lowest 64 atoms held, in a cell of 1.03 nm² by 27.5 Å, with a dipole correction. Its k-mesh is 2×2 shifted for structures and 3×3 shifted for energies, which are extrapolated from a Gaussian smearing of 0.2 eV. Each energy had a search for lower electronic states. rev-vdW-DF2's also tested for a magnet, and the other methods have spin only where it found one. In a bond or a structure the slab's atoms are marked (s) and the layer's (l), and z is from the slab's highest atom under the layer alone. Atoms count as bonded within 1.22 times the sum of their covalent radii plus 0.1 Å, and hollows of different stacking aren't told apart. Wavenumbers are with the slab held still, so by the reduced mass the stretch of a bond to one of its atoms is too low, by up to about half where that atom is much the lighter. The layer is held still too, so the stretch of a heavy atom's bond to one of its light atoms can be several times too low. The layer's copies are spectators, and whatever the equation names is added to them. Every structure has that same count, which stay whole on the slab but are arranged anew, and its energy is taken against the layer alone, as its own search arranged it, which needn't be the lowest way. What is added can squeeze the spectators into the rest of a small cell, which can cost more than on a wide face at this coverage. Only a metal atom that is added, bare or in a complex, may bond to spectators, and not if one of its ligands is their like. Any other bond to one counts as another species, and so as another step. Whether such a layer would form, or last at a process's temperature, isn't tested here. Each reactant and product is at its lowest found, in a cell of its own with the whole layer.", "the_layer_alone_in_rev-vdW-DF2": {"copies_by_their_bonds": {"F to 1 Ir": 14}}, "search": "The learned potential PET-MAD began 18 scans and 40 guesses with the bonds half made, tried tops in 112 further arrangements of the spectators, and refined the lowest. DFT tried 2 of its lowest paths, and a lower one may exist. Moves between sites, of the spectators too, are taken to be faster than the step.", "known_errors": ["Against 15 barriers of small molecules on Ru, Rh, Ir and NiAl, derived from measurements (three are those of functionals that match molecular beams, one of them RPBE), the mean absolute error was 0.41 eV (46% of the mean size) in rev-vdW-DF2, 0.50 (55%) in r²SCAN+rVV10, 0.35 (39%) in optB88-vdW and 0.16 (18%) in RPBE. On average rev-vdW-DF2 put the 7 from the gas 0.56 eV (77%) too low, the 5 splittings on the surface 0.29 eV (31%) too low and the 3 recombinations 0.28 eV (22%) too high. In rev-vdW-DF2, 29 differences between them of over 0.2 eV (0.87 on average) were 58% off, and 86% had the right sign. So rev-vdW-DF2 missed our pass mark (0.2 eV and 25%, with differences under 50% off and 85% right in sign). RPBE met it. Trends between faces are barely tested. No measured case had a halogen, a precursor or a large ligand, or was on Mo or a silicide.", "That check is of clean faces. Among spectators only two values were checked, water's binding among O on Ru and CO's barrier to burning among O on Rh (with 0.44 of a layer, against the measured 0.5), and the mean absolute error was 0.18 eV (20% of the mean size) in rev-vdW-DF2, 0.33 (37%) in r²SCAN+rVV10, 0.18 (21%) in optB88-vdW and 0.27 (30%) in RPBE. These are too few for a pass.", "A lower arrangement may exist. A fragment that is no step's reactant has seldom had such a start.", "Of 161 random states and tops on covered faces, a search twice as long from another seed found one lower by over 0.1 eV for 29 (18%), by 1.12 eV at most, and only a higher one for 25. It found one for 1 of the 2 that had none.", "In 14 random cases with no spin in the narrower cells, VASP's r²SCAN+rVV10 gave the saddles' heights over their two ends within 0.008 eV of this program's on average (1.0% of their mean size), and 0.04 eV at worst."], "outcome": "The top is a saddle that was converged on DFT's forces, with a negative curvature along its mode. DFT relaxations from its two sides gave the structures before and after it. Those could stop at 0.05 eV/Å, so either may be a shelf and no true minimum.", "top_above_the_reactants_eV": {"covered": {"rev-vdW-DF2": 2.23, "r²SCAN+rVV10": 2.42, "optB88-vdW": 2.28, "RPBE": 2.32, "range": "0.19 eV, 8% of their mean size (0.19 eV without RPBE)"}, "clean": {"rev-vdW-DF2": 1.32, "r²SCAN+rVV10": 1.41, "optB88-vdW": 1.33, "RPBE": 1.38}}, "top_above_the_free_molecule_eV": {"covered": {"rev-vdW-DF2": -0.84, "r²SCAN+rVV10": -0.99, "optB88-vdW": -0.79, "RPBE": 0.16, "range": "1.15 eV, 165% of their mean size (0.20 eV without RPBE)", "signs": "differ, but only by RPBE's"}, "clean": {"rev-vdW-DF2": 0.01, "r²SCAN+rVV10": -0.07, "optB88-vdW": 0.05, "RPBE": 0.64}}, "top_above_the_products_eV": {"covered": {"rev-vdW-DF2": 0.86, "r²SCAN+rVV10": 0.96, "optB88-vdW": 0.84, "RPBE": 0.8, "range": "0.16 eV, 18% of their mean size (0.12 eV without RPBE)"}, "clean": {"rev-vdW-DF2": 1.02, "r²SCAN+rVV10": 1.16, "optB88-vdW": 1.0, "RPBE": 0.94}}, "reaction_energy_eV": {"covered": {"rev-vdW-DF2": 1.36, "r²SCAN+rVV10": 1.46, "optB88-vdW": 1.45, "RPBE": 1.53, "range": "0.17 eV, 12% of their mean size (0.10 eV without RPBE)", "signs": "agree"}, "clean": {"rev-vdW-DF2": 0.3, "r²SCAN+rVV10": 0.25, "optB88-vdW": 0.33, "RPBE": 0.44}}, "rise_of_the_top_from_the_clean_face_eV": {"rev-vdW-DF2": -0.85, "r²SCAN+rVV10": -0.93, "optB88-vdW": -0.85, "RPBE": -0.48, "range": "0.45 eV, 58% of their mean size (0.08 eV without RPBE)", "signs": "agree"}, "rates": {"about": "By transition-state theory, at kT/h over the highest in free energy of the top and the two sides, with no tunnelling, diffusion or count of equivalent paths. Where two fragments meet, a constant is per site, and is to be multiplied by both coverages. The adsorbate's atoms vibrate harmonically on a rigid slab, with imaginary modes and those under 50 cm⁻¹ raised to that, which understates the entropy of what is loosely bound. They leave out the layer's own vibrations and the entropy of its arrangements.", "°C": [200, 300, 400], "forward": {"rev-vdW-DF2_zero_point_change_to_the_top_eV": -0.25, "rev-vdW-DF2_prefactor_over_the_top_at_300_°C_per_s": "1.2e+13", "log10_rate_constant_per_s": {"rev-vdW-DF2": [-8.1, -4.3, -1.6], "r²SCAN+rVV10": [-10.1, -6.0, -3.1], "optB88-vdW": [-8.6, -4.8, -2.0], "RPBE": [-9.1, -5.2, -2.4], "range": [2.0, 1.7, 1.5], "range_without_RPBE": [2.0, 1.7, 1.5]}}, "backward": {"rev-vdW-DF2_zero_point_change_to_the_top_eV": -0.11, "rev-vdW-DF2_prefactor_over_the_top_at_300_°C_per_s": "1.9e+13", "log10_rate_constant_per_s": {"rev-vdW-DF2": [5.2, 6.6, 7.7], "r²SCAN+rVV10": [4.1, 5.8, 7.0], "optB88-vdW": [5.5, 6.9, 7.9], "RPBE": [5.9, 7.2, 8.2], "range": [1.8, 1.4, 1.2], "range_without_RPBE": [1.4, 1.1, 0.9]}}, "from_the_gas": {"about": "Of an ideal gas that is trapped at every collision, and then either leaves or takes this step, on 15 sites a nm². It assumes a free way to where the path begins, which may be a ready hole in the layer, so the real chance may be orders of magnitude lower.", "collisions_per_site_and_s_at_10_Pa": [20000.0, 18000.0, 16000.0], "log10_chance_per_collision_if_the_way_in_is_free": {"rev-vdW-DF2": [0.0, 0.0, 0.0], "r²SCAN+rVV10": [0.0, 0.0, 0.0], "optB88-vdW": [0.0, 0.0, 0.0], "RPBE": [-4.3, -4.1, -3.9], "range": [4.3, 4.1, 3.9], "range_without_RPBE": [0.0, 0.0, 0.0]}}}, "in_rev-vdW-DF2": {"apart": {"NH3*": "N to 1 Ir", "H*": "H to 1 Ir", "NH2*": "N to 2 Ir"}, "along_the_path": {"before": {"eV_against_the_top_on_the_structures_mesh": -2.06, "parting_N1–H4_Å": 1.02, "bonded": "N to 1 Ir"}, "top": {"eV_against_the_top_on_the_structures_mesh": 0.0, "parting_N1–H4_Å": 1.68, "bonded": "N to 1 Ir; H to 1 Ir"}, "after": {"eV_against_the_top_on_the_structures_mesh": -0.48, "parting_N1–H4_Å": 2.87, "bonded": "N to 1 Ir; H to 1 Ir"}}, "at_the_top": {"bonds_to_the_slab_Å": {"N1–Ir(s)": [1.95], "H4–Ir(s)": [1.72]}, "own_bonds_Å": {"N1–H2": 1.03, "N1–H3": 1.03}, "bader_charge_e": 0.21, "bader_charges_e": {"N1": -0.87, "H2": 0.48, "H3": 0.48, "H4": 0.12}, "work_function_eV": {"the_layer_alone": 8.56, "with_it": 7.99}, "wavenumbers_cm-1": "1034i 255 299 327 597 648 768 864 1306 1430 3247 3392", "to_the_nearest_spectators_Å": ["H2–F(l) 1.99", "H3–F(l) 2.01", "H3–F(l) 2.22"], "structure_Å": "N1 0.00 0.00 1.94; H2 0.81 -0.36 2.47; H3 -0.71 0.53 2.47; H4 -0.80 -1.41 1.52; Ir(s) 0.17 0.29 0.03; Ir(s) -1.19 -2.04 -0.03; F(l) 1.57 -2.11 1.90; F(l) -2.62 0.31 1.90; F(l) -1.20 2.62 1.90"}}, "doubts": ["The barrier to getting through the layer from the gas has no estimate here, and may be what limits this step."], "run_times": ["a search for a fragment's layers with the learned potential PET-MAD (118 atoms): 2,085 s on 16 vCPUs (AMD EPYC).", "anneals by molecular dynamics, and relaxations with a learned potential, and not DFT (110 atoms): 94 s on one shared H100.", "relaxations with a learned potential, and not DFT (110 atoms): 1 s on one shared H100.", "rev-vdW-DF2 relaxation of a slab in our DFT code, 4 runs (110 atoms): 66 to 93 s each on 16 vCPUs (AMD EPYC).", "rev-vdW-DF2 single point on a slab in our DFT code, with a search for lower electronic states, 3 runs (110 to 114 atoms): 64 to 515 s each on 16 vCPUs (AMD EPYC).", "a search for a fragment's poses with the learned potential PET-MAD (100 atoms): 77 s on 16 vCPUs (AMD EPYC).", "a search for a step's saddles with the learned potential PET-MAD, 2 runs (100 to 114 atoms): 969 to 2,304 s each on 16 vCPUs (AMD EPYC, Intel Xeon).", "a search for a fragment's poses among spectators with the learned potential PET-MAD (114 atoms): 273 s on 16 vCPUs (Intel Xeon).", "rev-vdW-DF2 search for a saddle and its ends in our DFT code, with the learned potential PET-MAD choosing the steps (114 atoms): 3,332 s on 16 vCPUs (Intel Xeon).", "r²SCAN+rVV10 single point on a slab in our DFT code, with a search for lower electronic states, 2 runs (110 to 114 atoms): 309 to 871 s each on 16 vCPUs (AMD EPYC, Intel Xeon).", "optB88-vdW single point on a slab in our DFT code, with a search for lower electronic states, 2 runs (110 to 114 atoms): 61 to 83 s each on 16 vCPUs (AMD EPYC).", "RPBE single point on a slab in our DFT code, with a search for lower electronic states, 2 runs (110 to 114 atoms): 54 to 228 s each on 16 vCPUs (AMD EPYC, Intel Xeon).", "rev-vdW-DF2 force constants of an adsorbate by finite differences in our DFT code (114 atoms): 1,602 s on 16 vCPUs (Intel Xeon)."]}